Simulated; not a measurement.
{"formula": "SrCaSb", "space_group": "I4/mmm", "property": "large polarons", "method": {"name": "r²SCAN+rVV10, by Fröhlich's model and Feynman's solution of it, from the band masses, the Born charges and the vibrations at Γ, with the response to a field in r²SCAN", "program": "dft", "known_error": "In our tests on six simple semiconductors and halides, the electrons' coupling lay within 20% of the value that follows from measurements in five (listed by Devreese, arXiv:cond-mat/0004497) and was half of it in CuCl (whose measured phonon we took from memory), and holes, edges of d or f bands and compounds of Pb, Bi or Po weren't tested."}, "notes": ["Spin–orbit coupling is left out. Where an edge is made of the levels of Sb, other than s levels, it can change that carrier's mass severalfold, and the other values change with the mass.", "Masses are in electron masses, at the polar phonons' energy from each band edge, and α is the Fröhlich coupling. The model leaves out short-range forces, which can trap a carrier whatever its α.", "Here k is in the reciprocal vectors of the cell that is given."], "caution": "Some of these results are doubtful; see the notes after them.", "values": {"electron_frohlich_coupling": null, "electron_polaron_binding_meV": null, "electron_polaron_mass_m_e": null, "hole_frohlich_coupling": 1.09, "hole_polaron_binding_meV": 20, "hole_polaron_mass_m_e": 1.8, "mean_longitudinal_polar_phonon_meV": 18}, "structure": {"cell": {"a": 4.866, "c": 17.274}, "sites": [["Sr", "4e", 0, 0, 0.1744], ["Ca", "4c", 0, 0.5, 0], ["Sb", "4e", 0, 0, 0.3692]], "relaxed_in": "r²SCAN+rVV10", "starting_structure": "a calculated one from the Alexandria database"}, "ground_state": {"method": "r²SCAN+rVV10", "program": "dft", "energy_above_hull_meV_per_atom": 0, "magnetic_order": "none"}, "notes_on_the_results": {"notes": ["ε∞ is 11.92 and ε₀ is 19.2, and 1/ε∞ − 1/ε₀, as a mean over directions, is 0.0318. The longitudinal polar modes that screen most lie between 12 and 23 meV.", "Electrons, at the zone-boundary point k = (0, 0, 1): the conductivity mass is 0.27, and α uses ⟨√m⟩² = 0.30. Summed over the polar modes, α is 0.48, and with a mean phonon of 18 meV the length √(ħ/2mω) is 26.3 Å. The polaron is bound by 8.7 meV, and its mass is 0.30. With the band's anisotropy, the coupling is taken to add to the polaron's mass as α = 0.56 would in a round band. By direction and band, the masses run from about 0.20 to 1.0 or more, so one mass stands for them only roughly. None of these numbers for the electrons counts as a value, since in r²SCAN+rVV10 another valley at the zone-boundary point k = (0.5, 0.5, 0), or a flat stretch of the band, lies within 0.05 eV of their edge, and the model leaves that out.", "Holes, at a point near k = (0.37, 0.38, 1): the conductivity mass is 1.4, and α uses ⟨√m⟩² = 1.6. Summed over the polar modes, α is 1.09, and with a mean phonon of 18 meV the length √(ħ/2mω) is 11.6 Å. The polaron is bound by 20.0 meV, and its mass is 1.8. With the band's anisotropy, the coupling is taken to add to the polaron's mass as α = 1.29 would in a round band. By direction and band, the masses run from about 0.91 to 3.9 or more, so one mass stands for them only roughly.", "With so narrow a calculated gap, ε∞ and a light band's mass can be far off, and the polarons' values with them.", "The remaining notes are on the crystal's structure and ground state.", "In r²SCAN+rVV10, a gap as narrow as this crystal's is often half the real one, or less."]}, "run_times": {"this_property": ["r²SCAN+rVV10 finite-difference Γ-point phonons with their ground state (6 atoms, 243 k-points): 36 s on 16 vCPUs (AMD EPYC).", "r²SCAN DFPT permittivity and Born charges with their ground state (6 atoms, 243 k-points, 576-point k-mesh for the density and further k-points of its own for the field's response): 36 s on 16 vCPUs (AMD EPYC).", "r²SCAN+rVV10 single point with band energies, 4 runs (6 atoms, 147 k-points): from 7 s (bands at 4 k-points) to 17 s (bands at 91 k-points) on 4 vCPUs (AMD EPYC), summing to 50 s.", "Together these used 23 vCPU-minutes."]}}